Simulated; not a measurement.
{"formula": "Y7ScO12", "space_group": "C2/c", "property": "surface energy and band edges", "of": {"face": "(0 0 1)", "terminations": ["Y, with Y2O6 at 0.24 Å beneath it as cut", "YO2, with YScO2 at 0.27 Å beneath it as cut"]}, "method": {"name": "r²SCAN on a slab, with HSE06 for the band edges that are marked so", "program": "dft", "known_error": "In our tests on ten faces, ionisation energies were on average 0.4 eV off in HSE06 and 0.8 in r²SCAN, and up to 1.1 and 1.7 too low (MgO), and seven faces' affinities 0.3 and 0.4 eV off on average, and up to 0.9 and 1.2; the surface energy is untested."}, "notes": ["The band edges are the crystal's own, and leave out the face's states in the gap, which either side may hold.", "The cut breaks 14.1 Y–O (2.24 to 2.33 Å) and 1.3 Sc–O (2.18 Å) bonds per nm², for the two new faces together.", "The slab's two sides differ, so its energy and stress are their means, and any pair of numbers is in the order of the terminations.", "The slab is bare and stoichiometric. A learned potential (PET-OMat) chose its cut and starting positions, from which r²SCAN relaxed it, with its middle held. A reconstruction may have been missed.", "The remaining notes are on the crystal's structure and ground state.", "The gap in r²SCAN is typically 20 to 30% too narrow, by our tests."], "caution": "Some of these results are doubtful; see the notes after them.", "values": {"mean_surface_energy_J_per_m2": 1.34, "ionisation_energy_eV": [4.94, 5.41], "electron_affinity_eV": [0.41, 0.87], "ionisation_energy_hse06_eV": [5.63, 6.08], "electron_affinity_hse06_eV": [0.09, 0.54], "filled_surface_states_above_valence_top_eV": 0.39, "empty_surface_states_below_conduction_bottom_eV": 0.76, "mean_tensile_surface_stress_averaged_over_directions_N_per_m": 0.3, "outer_atoms_move_out_from_slab_middle_A": [{"Y": -0.19}, {"Y": -0.19, "O": -0.1}]}, "structure": {"cell": {"a": 14.833, "b": 10.518, "c": 10.51, "beta": 134.84}, "sites": [["Y", "4a", 0, 0, 0], ["Y", "4e", 0, 0.2203, 0.25], ["Y", "4e", 0, 0.7117, 0.25], ["Y", "8f", 0.216, 0.2514, 0.7176], ["Y", "8f", 0.2461, 0.4981, 0.5302], ["Sc", "4b", 0, 0.5, 0], ["O", "8f", 0.0903, 0.3738, 0.4571], ["O", "8f", 0.1003, 0.1314, 0.7436], ["O", "8f", 0.1262, 0.364, 0.0338], ["O", "8f", 0.1314, 0.1403, 0.2296], ["O", "8f", 0.1356, 0.41, 0.7628], ["O", "8f", 0.1408, 0.1008, 0.5104]], "relaxed_in": "r²SCAN", "starting_structure": "an ordered model of a disordered alloy, made by putting other elements into a structure from the Materials Project or the Crystallography Open Database and relaxing it with the learned potential PET-OMat", "slab": {"atoms": 120, "thickness_A": 22.4, "surface_cell": {"a": 9.09, "b": 9.09, "gamma": 109.3}}}, "ground_state": {"method": "r²SCAN", "program": "dft", "energy_above_hull_meV_per_atom": 14, "magnetic_order": "none"}, "notes_on_the_results": {"notes": ["The lowest of the face's empty states lies only 1.17 eV under the lower of the two vacuum levels. If it's on that side, it may reach well outside the face."]}, "run_times": {"this_property": ["The learned potential PET-OMat, first guess at the structure, which DFT may not use (40 atoms): 7 s on 4 vCPUs (Intel Xeon).", "The learned potential PET-OMat, screening and relaxations of candidate slabs, 4 runs: from 85 s (at most 128 atoms, 1 face) to 5.7 min (at most 200 atoms, 2 faces) on 16 vCPUs, summing to 13 min.", "r²SCAN relaxation in a fixed cell, 8 runs (4 k-points, cell with vacuum): from 34 s (80 atoms, 4 steps) to 5.1 min (240 atoms, 5 steps) on 16 vCPUs (AMD EPYC), summing to 12 min.", "r²SCAN single point, 17 runs: from 12 s (40 atoms, 36 k-points) to 3.1 min (240 atoms, 4 k-points, cell with vacuum) on 16 vCPUs (AMD EPYC), summing to 18 min.", "r²SCAN single point (40 atoms, 32 k-points): 38 s on 4 vCPUs (Intel Xeon 6975P-C).", "r²SCAN single point with band energies, 4 runs (bands at 14 k-points, cell with vacuum): from 2.9 min (120 atoms, 9 k-points) to 7.4 min (240 atoms, 4 k-points) on 16 vCPUs (AMD EPYC), summing to 16 min.", "r²SCAN single point with band energies, 2 runs (40 atoms, bands at 1 k-point): 33 s (2×2×2 k-mesh) and 38 s (16 k-points) on 4 vCPUs (Intel Xeon).", "HSE06 single point with band energies (40 atoms, 2×2×2 k-mesh, bands at 3 k-points): 40 s on 16 vCPUs (AMD EPYC).", "HSE06 single point (160 atoms, 1 k-point, cell with vacuum): 33 min on 32 vCPUs (Intel Xeon).", "HSE06 single point, 3 runs (80 atoms, 4 k-points, cell with vacuum): 34 to 62 min each on 16 vCPUs (AMD EPYC), summing to 2.5 h.", "Together these used 73 vCPU-hours.", "These runs were for 4 cuts of its faces together."]}}